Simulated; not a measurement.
{"formula": "Mg6Au5Sn", "space_group": "Immm", "property": "electric field gradients and quadrupole couplings", "method": {"name": "r²SCAN", "program": "dft", "known_error": "In our tests on 74 crystals, 83 quadrupole couplings of various elements lay typically 10% from the measured ones, and within 25% four times in five, though small ones can be far off."}, "notes": ["Spin–orbit coupling is left out, which can move the gradients at and beside Au and Sn. In our tests it moved some heavy elements' by next to nothing, and Bi's in Bi₂Se₃ by over half."], "caution": "Some of these results are doubtful; see the notes after them.", "structure": {"cell": {"a": 4.625, "b": 6.838, "c": 13.893}, "sites": [["Mg", "4g", 0, 0.227, 0], ["Mg", "8l", 0, 0.262, 0.3263], ["Au", "2b", 0, 0.5, 0.5], ["Au", "4i", 0, 0, 0.1692], ["Au", "4j", 0.5, 0, 0.3423], ["Sn", "2c", 0.5, 0.5, 0]], "relaxed_in": "r²SCAN", "starting_structure": "a calculated one from the Alexandria database"}, "values": {"sites": null}, "ground_state": {"method": "r²SCAN", "program": "dft", "energy_above_hull_meV_per_atom": 46, "magnetic_order": "none"}, "notes_on_the_results": {"notes": ["The gradients are for atoms at rest. Vzz is the tensor's principal value of largest size, in 10²¹ V/m², and η its asymmetry. C_Q is the size of eQVzz/h, for ¹⁹⁷Au, which has spin 3/2 and Q = +547 mb (Stone, IAEA, INDC(NDS)-0833, 2021). A site's number counts its element's sites in the structure's order. None is given as a value, since a gradient at Au didn't settle.", "At Au1, Vzz = +6.43 along b and η = 0.61, so ¹⁹⁷Au has C_Q = 85.0 MHz and its NQR line at 45.0 MHz. A coarser mesh of k-points changes it by 9%.", "The gradient at Au2 didn't settle, since its Vzz of about −1.41 changes by 0.37 on a coarser mesh of k-points.", "The gradient at Au3 didn't settle, since its Vzz of about +0.58 changes by 0.37 on a coarser mesh of k-points.", "By Löwdin's projections, Au1's d orbitals hold 9.82 electrons, and dxy + dx²−y² − (dxz + dyz)/2 − dz² is +0.01, with z along the axis of Vzz. These counts move charge from anions to cations, so they compare only between sites with like neighbours, and to about 0.03 electron. A positive imbalance makes Vzz more positive, but uneven p orbitals, which aren't counted, often outweigh it.", "Vzz at other sites: Mg1 −0.29 (with η = 0.83, so of unsure sign), Mg2 +0.35, Sn −2.93. Vzz at Sn is unsure, since it changes much with the k-points.", "At another element's site that isn't called unsure, a coarser mesh of k-points may change the gradient by up to a quarter, or by 0.04 × 10²¹ V/m² where it is small."]}, "run_times": {"this_property": ["r²SCAN single point with electric field gradients, 2 runs (12 atoms, 800 eV cutoff): 20 s (432 k-points) and 38 s (960 k-points) on 16 vCPUs (AMD EPYC).", "r²SCAN single point (12 atoms, 432 k-points): 14 s on 16 vCPUs (AMD EPYC).", "Together these used 19 vCPU-minutes."]}}